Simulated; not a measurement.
{"formula": "La4Co2Ag5", "space_group": "P2/m", "property": "relaxed structure and formation energy", "method": {"name": "r²SCAN", "program": "dft", "known_error": "On magnetic metals in our tests, it missed measured formation enthalpies by 0.08 eV per atom and volumes by 2% on average. Its competing phases and elements may have used any of our builds. Put on one zero, their energies agreed within 0.13 meV per atom in nine of ten, but about one magnetic run in fifty ended in another state."}, "notes": ["A learned potential took the relaxation's first steps, and DFT finished it. No distortion of lower symmetry was looked for, except any that an order of spins or orbitals brings, so the crystal may be unstable against one.", "The hull is built from a list of measured and predicted phases of these elements, in the same method. Most of those were relaxed by a learned potential and then loosely by DFT, which in a few left the potential's cell as it was.", "In our tests the cohesive energies of 22 transition metals missed by 0.4 eV per atom on average, and a compound carries its elements' errors in proportion.", "The states at the Fermi level are averaged over about 0.1 eV.", "A label such as La1 counts that element's sites, in the structure's order.", "The formation energy is relative to double hcp La, ferromagnetic fcc Co (lower in r²SCAN than its usual form) and fcc Ag.", "Our list of phases has no other structure of this formula, so none was compared.", "r²SCAN puts the magnetic metals Cr, Fe and Co too low in energy beside many of their compounds, so one that has been made can seem unstable, most of all where that element is among its competing phases. In our tests, the formation energies of CoSb, Co₂P, Zr₂Co, HfCo₂, FeGe, FeSi and Cr₃Si lay about 0.1 to 0.2 eV per atom above measured ones, but those of Pt's alloys with Cr or Fe (CrPt₃, FePt, FePt₃ and Fe₃Pt) lay about as far below.", "r²SCAN can give a metal moments that are too large, or that the real one lacks, and can choose the wrong order."], "caution": "Some of these results are doubtful; see the notes after them.", "values": {"formation_energy_eV_per_atom": -0.131, "energy_above_hull_meV_per_atom": 97, "cohesive_energy_eV_per_atom": 3.72, "band_gap_eV": 0.0, "states_at_fermi_level_per_eV_per_atom": 0.71, "unenhanced_sommerfeld_coefficient_mJ_per_K2_per_mol_of_atoms": 1.68, "density_g_per_cm3": 7.64, "volume_Å3_per_atom": 23.97, "magnetic_order": "ferromagnetic", "kind_of_order_is_decided_in_this_method": false, "net_moment_μB_per_formula_unit": 1.11, "dimensions_of_bonding": 3, "is_polar": false, "nearest_neighbours_Å": {"Co–Co": 2.26, "Co–Ag": 2.77, "Ag–Ag": 2.89, "La–Co": 2.97}, "neighbours": {"La1": "4 Co (2 at 3.00 and 2 at 3.08 Å), 6 Ag (2 at 3.20, 2 at 3.25 and 2 at 3.32 Å) and 3 La (1 at 3.82, 1 at 3.85 and 1 at 3.91 Å)", "La2": "2 Co at 2.97 Å, 8 Ag at 3.20 to 3.34 Å and 2 La at 3.82 and 3.85 Å", "Co": "1 Co at 2.26 Å, 2 Ag at 2.77 and 2.82 Å and 6 La (2 at 2.97, 2 at 3.00 and 2 at 3.08 Å)", "Ag1": "4 Ag (2 at 2.89 and 2 at 2.96 Å) and 4 La at 3.24 Å", "Ag2": "1 Co at 2.82 Å, 3 Ag (1 at 2.96, 1 at 3.01 and 1 at 3.46 Å) and 6 La (2 at 3.20, 2 at 3.25 and 2 at 3.32 Å)", "Ag3": "1 Co at 2.77 Å, 3 Ag (1 at 2.89, 1 at 3.09 and 1 at 3.46 Å) and 6 La (2 at 3.20, 2 at 3.23 and 2 at 3.34 Å)"}, "lowest_mixture_of_other_formulas": [{"formula": "LaAg", "space_group": "Pnma", "share_of_atoms": 0.545, "formation_energy_eV_per_atom": -0.268, "structure_is_by_analogy": true}, {"formula": "LaAg2", "space_group": "Imma", "share_of_atoms": 0.273, "formation_energy_eV_per_atom": -0.3, "structure_is_from": "the Materials Project"}, {"formula": "Co", "share_of_atoms": 0.182}], "energy_above_that_mixture_meV_per_atom": 97}, "structure": {"cell": {"a": 7.448, "b": 4.067, "c": 8.718, "beta": 93.34}, "sites": [["La", "2m", 0.2668, 0, 0.592], ["La", "2m", 0.2989, 0, 0.1527], ["Co", "2n", 0.4376, 0.5, 0.3784], ["Ag", "1b", 0, 0.5, 0], ["Ag", "2n", 0.0596, 0.5, 0.3382], ["Ag", "2n", 0.3488, 0.5, 0.8712]], "relaxed_in": "r²SCAN", "before_relaxation": {"source": "a calculated one from the Alexandria database", "space_group": "P2/m", "cell": {"a": 7.532, "b": 3.943, "c": 8.886, "beta": 94.29}, "sites": [["La", "2m", 0.2734, 0, 0.5842], ["La", "2m", 0.3075, 0, 0.1604], ["Co", "2n", 0.4423, 0.5, 0.3714], ["Ag", "1b", 0, 0.5, 0], ["Ag", "2n", 0.054, 0.5, 0.3368], ["Ag", "2n", 0.3397, 0.5, 0.8697]]}}, "notes_on_the_results": {"notes": ["The magnetic order is undecided, since the lowest states are too close to rank with confidence."]}, "run_times": {"relaxation_and_ground_state": ["The learned potential PET-OMat, first guess at the structure, which DFT may not use (11 atoms): 8 s on 4 vCPUs (AMD EPYC).", "r²SCAN single point, 2 runs (11 atoms): 22 s (36 k-points, spin-polarised) and 27 s (168 k-points, light settings) on 4 vCPUs.", "r²SCAN single point, 25 runs (spin-polarised): from 13 s (11 atoms, 168 k-points, light settings) to 91 s (22 atoms, 90 k-points, light settings) on 16 vCPUs, summing to 20 min.", "r²SCAN relaxation, 2 runs (spin-polarised): 44 s (11 atoms, 144 k-points, 7 steps) and 2.3 min (22 atoms, 180 k-points, 4 steps) on 16 vCPUs (AMD EPYC).", "r²SCAN single point with band energies (11 atoms, 360 k-points, bands at 258 k-points, spin-polarised): 72 s on 16 vCPUs (Intel Xeon).", "Together these used 6.4 vCPU-hours."]}}